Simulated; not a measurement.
{"formula": "MoNi14Al", "space_group": "P4/mmm", "property": "magnetic moments under pressure", "method": {"name": "r²SCAN, from cells of slightly less and more volume with the shape and atoms relaxed, at 0 K", "program": "dft", "known_error": "In our tests of r²SCAN on three strongly magnetic metals, the net moment's fall with pressure was within 12% of the measured one in two of them, but three times too small in YFe₂, and in 29 crystals whose d ln m/d ln V was 1 or more, another meta-GGA found no magnetic order in half, and typically differed by a factor of two in the rest."}, "notes": ["The remaining notes are on the crystal's structure and ground state.", "r²SCAN can give a metal moments that are too large, or that the real one lacks, and can choose the wrong order."], "caution": "Some of these results are doubtful; see the notes after them.", "values": {"log_moment_slope_with_log_volume": 1.06, "hydrostatic_bulk_modulus_GPa": 222}, "structure": {"cell": {"a": 4.981, "c": 7.027}, "sites": [["Mo", "1a", 0, 0, 0], ["Ni", "1b", 0, 0, 0.5], ["Ni", "1d", 0.5, 0.5, 0.5], ["Ni", "2e", 0, 0.5, 0.5], ["Ni", "2f", 0, 0.5, 0], ["Ni", "8r", 0.2507, 0.2507, 0.2548], ["Al", "1c", 0.5, 0.5, 0]], "relaxed_in": "r²SCAN", "starting_structure": "a calculated one from the Alexandria database"}, "ground_state": {"method": "r²SCAN", "program": "dft", "energy_above_hull_meV_per_atom": 31, "magnetic_order": "ferromagnetic"}, "notes_on_the_results": {"notes": ["With 2% less and more volume (steps of 0.02 in ln V), and the shape and atoms relaxed, in the same magnetic order, the pressure changes by +4.65 and −4.22 GPa, which is a bulk modulus of 222 GPa. Each 1% of volume changes a by 0.34% and c by 0.33%.", "The integral of the spin density's size, which is 0.50 μB per atom, changes by −2.10% when squeezed and by +2.14% when stretched, so d ln m/d ln V is 1.06. The net moment changes by −0.085 and +0.085 μB per formula unit.", "Its elastic constants didn't settle whether the structure is mechanically stable, and these results are for it with its symmetry kept."]}, "run_times": {"this_property": ["r²SCAN relaxation in a fixed cell, 7 runs (16 atoms, 490 k-points, spin-polarised): from 19 s (1 step) to 76 s (2 steps) on 16 vCPUs, summing to 6.0 min."]}}